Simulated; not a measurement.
{"property": "hyperfine couplings of a paramagnetic defect, as ESR and ENDOR would see them", "host": "wurtzite AlN", "formula": "AlN", "defect": "Co on a site of Al", "symbol": "Co_Al", "charge": -1, "spin_S": "3/2", "method": "Every coupling is calculated by DFT, and not measured, in the plane-wave PAW program VASP 6.6.1 (a patched build), with the tensors as in Szász, Hornos, Marsman and Gali (Phys. Rev. B 88, 075202). Each is under its method's name: the screened hybrid HSE06; DD-PBE0, an unscreened hybrid with a share of 1/ε∞ = 0.236 of exact exchange (with ε∞ from r²SCAN in our DFT code); the meta-GGA r²SCAN; or the GGA PBEsol. With less exact exchange a trapped carrier tends to spread further. The cell has 160 sites, on r²SCAN's lattice from our DFT code, with the Γ point alone, a cutoff of 400 eV and the PAW files Al_GW, Co_pv and N. The starting structure and the spin came from an earlier search over sites, shapes and spins, in r²SCAN and HSE06 in our DFT code. HSE06 relaxed it at that spin, aiming at forces under 0.05 eV/Å. Each method was then made self-consistent at that one structure and spin, from HSE06's orbitals. To show the one k-point's error, which is probably smaller in the hybrids, PBEsol was also run on a 2×2×2 Monkhorst–Pack mesh. The contact term includes VASP's perturbative term for the core's polarisation at Co and N, which VASP finds with a GGA's potential in every method. It leaves out the frozen core's polarisation at Al. No zero-field splitting is given, since this method can't give one for spins on heavier atoms or on separate anions. The calculation is scalar-relativistic, with no spin–orbit coupling, and so has no g shift and no orbital term. It has no vibrations either. Nuclear spins, moments and abundances are from EasySpin's table, after Stone (IAEA INDC(NDS)-0658 and 0650).", "lab_check": "For transition-metal guests' own nuclei, the method missed its check against 28 measured couplings: HSE06's median error in a coupling's size was 39%, with 8 within 30%. DD-PBE0's was 39%, r²SCAN's 51% and PBEsol's 48%. Even the 16 d³ and d⁵ ions of V to Fe, which have little orbital moment, were all too small in size in HSE06, by 30 to 57%. The 5 d⁷ and d⁸ ions of Co, Ni and Cu, whose orbital term is left out, were all too large, by 15 to 216%. For nuclei other than transition-metal guests' own, the method passed its check against 73 measured couplings of 45 centres: HSE06's median error in a coupling's size was 7%, with 65 within 30%. DD-PBE0's was 7%, r²SCAN's 10% and PBEsol's 19%. HSE06's median error in 16 measured quadrupole couplings' sizes was 8%, and 58 of 71 centres had the point group of their source's model. Signs weren't checked, and many of the measured values were read from abstracts or from others' tables. Another 8 measured centres have no finished calculation.", "known_error": "In tests in HSE06 on a few centres, the largest coupling of the atom with the most spin changed by up to 7% in a cell twice as large (5 centres, in SiC, AlN, Si₃N₄ and HfO₂), by up to 3% with a higher cutoff and finer grids (9 centres), and by under 1% when relaxed further (10). In the first two of those tests, weaker couplings changed by up to 11% and 6%. All of those were at the Γ point. For five more centres in smaller cells of InGaZnO₄, In₂O₃ and ZnO, three of them at a mean-value point, the higher cutoff and finer grids changed none by over 4%. In narrower gaps the spin reaches further, and the errors are larger: for Se⁺ in Si, in PBEsol, 512 sites on a mesh changed the nearest Si's coupling by about 20%, and a weaker one by over a factor of two. Each PAW file was tested on a few small radicals or free ions, against all-electron X2C in PySCF in the same functional, with the coupling's operator by our own code. Each isotope below has VASP's error in a for the worst test with s-like spin, and for the worst with pure p or d spin, whose a comes from polarisation alone, where there was such a test. Those errors are percentages of the all-electron HSE06 value, and a positive one lies on the side away from zero. With p or d spin, much of r²SCAN's and PBEsol's difference from HSE06 in a is this error in the core's treatment, so b and the atoms' spins compare the functionals more fairly. The field gradients weren't tested in that way. Quadrupole couplings of B, Zn, Ga, Ge and In may be somewhat off. Searching 47 defects again, with three times the random moves, found a state that was over 0.1 eV lower at 5 of their 154 stable charges (3%), all in oxides.", "definitions": "Couplings are for H = S·A·I, with the state's whole spin S, and include the sign of the isotope's magnetic moment. The isotropic part a is the contact term. The axial part b is half of the dipolar principal value of largest size, so an axial tensor has a + 2b along its axis and a − b across it. At g = 2, 28.0 MHz splits a line by 1 mT. Vzz is the electric field gradient's principal value of largest size, and η is |Vxx − Vyy|/|Vzz|. In the methods other than HSE06, b and Vzz are from the principal values whose axes lie nearest to HSE06's. An atom's spin is the net spin, in electrons, of all the space that is nearer to it than to any other atom, so a vacancy's is shared among its neighbours. The parts by angular momentum are those within its PAW sphere, which misses much of a diffuse orbital and can take in some of a neighbour's. Places are in Å from the defect's middle. They and the axes are in the Cartesian frame of the primitive cell below. A small v is a vacancy.", "notes": ["Spin lies in the d shell of Co. Except in high-spin d⁵ and octahedral d³, the missing orbital term can change its couplings by up to a factor of three, or even their sign.", "The quadrupole coupling of Al may be somewhat too small, through its PAW file."], "structure_in_HSE06": {"in_words": "One Co lies on a 4-fold site of Al, with 4 N at 2.02 to 2.03 Å.", "atoms_as_element_x_y_z_spin": ["Co 0.00 0.00 0.00 2.65", "N -1.65 -0.96 -0.64 0.06", "N 1.65 -0.96 -0.64 0.06", "N 0.00 1.91 -0.64 0.06", "N 0.00 0.00 2.03 0.06"]}, "spin_on_all_atoms_by_element": {"HSE06": {"Al": 0.07, "Co": 2.65, "N": 0.28}, "DD-PBE0": {"Al": 0.07, "Co": 2.64, "N": 0.29}, "r²SCAN": {"Al": 0.07, "Co": 2.54, "N": 0.38}, "PBEsol": {"Al": 0.11, "Co": 2.39, "N": 0.5}, "PBEsol on the mesh": {"Al": 0.11, "Co": 2.39, "N": 0.5}}, "isotopes": {"⁵⁹Co": {"I": "7/2", "γ/2π_MHz/T": 10.077, "Q_barn": 0.42, "natural_abundance_percent": 100.0, "tests_on_radicals": {"with pure d spin": {"all_electron_a_in_HSE06_MHz": -307, "VASP's_error_percent": {"HSE06": 6, "r²SCAN": 34, "PBEsol": 7}}}}, "¹⁴N": {"I": "1", "γ/2π_MHz/T": 3.078, "Q_barn": 0.02044, "natural_abundance_percent": 99.632, "tests_on_radicals": {"with s-like spin": {"all_electron_a_in_HSE06_MHz": 127, "VASP's_error_percent": {"HSE06": 2, "r²SCAN": 13, "PBEsol": 5}}, "with pure p spin": {"all_electron_a_in_HSE06_MHz": 26.2, "VASP's_error_percent": {"HSE06": 6, "r²SCAN": 67, "PBEsol": 22}}, "VASP's_error_in_b_in_HSE06_percent": 3}}, "²⁷Al": {"I": "5/2", "γ/2π_MHz/T": 11.103, "Q_barn": 0.1466, "natural_abundance_percent": 100.0, "tests_on_radicals": {"with s-like spin": {"all_electron_a_in_HSE06_MHz": 640, "VASP's_error_percent": {"HSE06": -1, "r²SCAN": -5, "PBEsol": 0}}, "with pure p spin": {"all_electron_a_in_HSE06_MHz": -118, "VASP's_error_percent": {"HSE06": 4, "r²SCAN": 11, "PBEsol": -4}}, "VASP's_error_in_b_in_HSE06_percent": 0}}}, "about_the_shells": "No symmetry was imposed on the runs. The approximate point group has those of the crystal's operations that keep the nearby atoms within 0.07 Å (0.2 Å in a flexible network, if its bonds match), and the main spins and their couplings within 15%, in HSE06 or on a mesh if one was run. Spins and tensors are averaged over it, since the supercell and its k-point often have less symmetry than the defect. Where they split like nuclei by more than that, the group found is too low. A shell is the nuclei of one element that lie about as far from the defect's middle and whose principal values match within about 5% of the largest, by symmetry or by chance. Its values are their mean, and its place, neighbours and axis are those of one of them. Only the defect's own atoms, those with the most spin and the most strongly coupled are given, and none that lies nearly as close to the defect's image in the next cell. The values are for one frozen structure, whose spin can be gathered on fewer atoms than ESR finds. A real centre that hops or tunnels between like distortions shows their average, and one on another of the host's sites may differ.", "approximate_point_group": "C3v", "shells": [{"nucleus": "⁵⁹Co", "count": 1, "role": "the defect's own and the one with the most spin in HSE06", "place_Å": "0.00 0.00 0.00", "neighbours": "4 N at 2.02 to 2.03 Å", "spin_on_each_atom": {"HSE06": 2.654, "DD-PBE0": 2.643, "r²SCAN": 2.544, "PBEsol": 2.387, "PBEsol on the mesh": 2.391}, "spin_in_its_sphere_in_HSE06": {"s": 0.012, "p": 0.069, "d": 2.51}, "isotropic_a_MHz": {"HSE06": -116, "DD-PBE0": -117, "r²SCAN": -93.7, "PBEsol": -91.5, "PBEsol on the mesh": -91.2}, "core's_part_of_a_in_HSE06_MHz": -217, "axial_b_MHz": {"HSE06": -4.05, "DD-PBE0": -4.05, "r²SCAN": -4.52, "PBEsol": -4.74, "PBEsol on the mesh": -4.94}, "principal_values_in_HSE06_MHz": [-124, -112, -112], "axis_of_b_in_HSE06": "0.00 0.00 1.00", "quadrupole_coupling_eQVzz/h_MHz": {"HSE06": -6.22, "DD-PBE0": -6.32, "r²SCAN": -7.88, "PBEsol": -10.9, "PBEsol on the mesh": -11.5}, "η_in_HSE06": 0.0}, {"nucleus": "¹⁴N", "count": 1, "place_Å": "0.00 0.00 2.03", "from_the_nearest_atom_with_the_most_spin_Å": 2.03, "neighbours": "3 Al at 1.84 Å and 1 Co at 2.03 Å", "spin_on_each_atom": {"HSE06": 0.056, "DD-PBE0": 0.058, "r²SCAN": 0.075, "PBEsol": 0.098, "PBEsol on the mesh": 0.098}, "spin_in_its_sphere_in_HSE06": {"s": 0.004, "p": 0.029}, "isotropic_a_MHz": {"HSE06": 3.66, "DD-PBE0": 3.67, "r²SCAN": 4.71, "PBEsol": 3.74, "PBEsol on the mesh": 3.82}, "core's_part_of_a_in_HSE06_MHz": -0.73, "axial_b_MHz": {"HSE06": 0.77, "DD-PBE0": 0.79, "r²SCAN": 0.95, "PBEsol": 1.1, "PBEsol on the mesh": 1.11}, "principal_values_in_HSE06_MHz": [5.21, 2.89, 2.89], "axis_of_b_in_HSE06": "0.00 0.00 1.00", "quadrupole_coupling_eQVzz/h_MHz": {"HSE06": 0.26, "DD-PBE0": 0.27, "r²SCAN": 0.39, "PBEsol": 0.6, "PBEsol on the mesh": 0.58}, "η_in_HSE06": 0.0}, {"nucleus": "¹⁴N", "count": 3, "place_Å": "-1.65 -0.96 -0.64", "from_the_nearest_atom_with_the_most_spin_Å": 2.02, "neighbours": "3 Al at 1.84 to 1.86 Å and 1 Co at 2.02 Å", "spin_on_each_atom": {"HSE06": 0.06, "DD-PBE0": 0.061, "r²SCAN": 0.082, "PBEsol": 0.106, "PBEsol on the mesh": 0.104}, "spin_in_its_sphere_in_HSE06": {"s": 0.004, "p": 0.031}, "isotropic_a_MHz": {"HSE06": 3.35, "DD-PBE0": 3.36, "r²SCAN": 4.42, "PBEsol": 3.4, "PBEsol on the mesh": 3.53}, "core's_part_of_a_in_HSE06_MHz": -0.8, "axial_b_MHz": {"HSE06": 0.74, "DD-PBE0": 0.75, "r²SCAN": 0.95, "PBEsol": 1.09, "PBEsol on the mesh": 1.08}, "principal_values_in_HSE06_MHz": [4.83, 2.73, 2.49], "axis_of_b_in_HSE06": "0.83 0.48 0.30", "quadrupole_coupling_eQVzz/h_MHz": {"HSE06": 0.21, "DD-PBE0": 0.22, "r²SCAN": 0.36, "PBEsol": 0.55, "PBEsol on the mesh": 0.55}, "η_in_HSE06": 0.52}, {"nucleus": "²⁷Al", "count": 3, "place_Å": "1.55 -0.90 2.48", "from_the_nearest_atom_with_the_most_spin_Å": 3.06, "neighbours": "4 N at 1.84 to 1.91 Å", "spin_on_each_atom": {"HSE06": 0.004, "DD-PBE0": 0.004, "r²SCAN": 0.004, "PBEsol": 0.006, "PBEsol on the mesh": 0.006}, "spin_in_its_sphere_in_HSE06": {"p": 0.001, "d": 0.001}, "isotropic_a_MHz": {"HSE06": 1.38, "DD-PBE0": 1.42, "r²SCAN": 1.57, "PBEsol": 2.12, "PBEsol on the mesh": 2.05}, "axial_b_MHz": {"HSE06": 0.66, "DD-PBE0": 0.65, "r²SCAN": 0.64, "PBEsol": 0.62, "PBEsol on the mesh": 0.63}, "principal_values_in_HSE06_MHz": [2.69, 0.88, 0.56], "axis_of_b_in_HSE06": "0.57 -0.33 0.76", "quadrupole_coupling_eQVzz/h_MHz": {"HSE06": -4.73, "DD-PBE0": -4.73, "r²SCAN": -4.56, "PBEsol": -4.51, "PBEsol on the mesh": -4.49}, "η_in_HSE06": 0.66}, {"nucleus": "²⁷Al", "count": 3, "place_Å": "-1.56 -0.90 -2.49", "from_the_nearest_atom_with_the_most_spin_Å": 3.07, "neighbours": "4 N at 1.86 to 1.90 Å", "spin_on_each_atom": {"HSE06": 0.004, "DD-PBE0": 0.004, "r²SCAN": 0.004, "PBEsol": 0.007, "PBEsol on the mesh": 0.007}, "spin_in_its_sphere_in_HSE06": {"p": 0.001, "d": 0.001}, "isotropic_a_MHz": {"HSE06": 0.94, "DD-PBE0": 0.98, "r²SCAN": 0.84, "PBEsol": 1.37, "PBEsol on the mesh": 1.46}, "axial_b_MHz": {"HSE06": 0.65, "DD-PBE0": 0.64, "r²SCAN": 0.62, "PBEsol": 0.62, "PBEsol on the mesh": 0.62}, "principal_values_in_HSE06_MHz": [2.23, 0.43, 0.16], "axis_of_b_in_HSE06": "0.47 0.27 0.84", "quadrupole_coupling_eQVzz/h_MHz": {"HSE06": -2.84, "DD-PBE0": -2.84, "r²SCAN": -2.7, "PBEsol": -2.7, "PBEsol on the mesh": -2.73}, "η_in_HSE06": 0.01}, {"nucleus": "²⁷Al", "count": 6, "place_Å": "1.55 2.70 -0.02", "from_the_nearest_atom_with_the_most_spin_Å": 3.11, "neighbours": "4 N at 1.84 to 1.91 Å", "spin_on_each_atom": {"HSE06": 0.006, "DD-PBE0": 0.006, "r²SCAN": 0.007, "PBEsol": 0.01, "PBEsol on the mesh": 0.01}, "spin_in_its_sphere_in_HSE06": {"d": 0.002}, "isotropic_a_MHz": {"HSE06": 1.1, "DD-PBE0": 1.14, "r²SCAN": 1.22, "PBEsol": 1.86, "PBEsol on the mesh": 2.31}, "axial_b_MHz": {"HSE06": 0.56, "DD-PBE0": 0.56, "r²SCAN": 0.54, "PBEsol": 0.53, "PBEsol on the mesh": 0.52}, "principal_values_in_HSE06_MHz": [2.23, 0.69, 0.37], "axis_of_b_in_HSE06": "0.53 0.85 0.03", "quadrupole_coupling_eQVzz/h_MHz": {"HSE06": -4.67, "DD-PBE0": -4.67, "r²SCAN": -4.49, "PBEsol": -4.43, "PBEsol on the mesh": -4.4}, "η_in_HSE06": 0.38}, {"nucleus": "²⁷Al", "count": 1, "place_Å": "0.00 0.00 -4.99", "from_the_nearest_atom_with_the_most_spin_Å": 4.99, "neighbours": "4 N at 1.89 Å", "spin_on_each_atom": {"HSE06": 0.001, "DD-PBE0": 0.001, "r²SCAN": 0.002, "PBEsol": 0.002, "PBEsol on the mesh": 0.002}, "spin_in_its_sphere_in_HSE06": {"p": 0.001}, "isotropic_a_MHz": {"HSE06": 1.03, "DD-PBE0": 1.06, "r²SCAN": 1.39, "PBEsol": 1.72, "PBEsol on the mesh": 1.68}, "axial_b_MHz": {"HSE06": 0.25, "DD-PBE0": 0.25, "r²SCAN": 0.27, "PBEsol": 0.29, "PBEsol on the mesh": 0.29}, "principal_values_in_HSE06_MHz": [1.54, 0.78, 0.78], "axis_of_b_in_HSE06": "0.00 0.00 1.00", "quadrupole_coupling_eQVzz/h_MHz": {"HSE06": 0.54, "DD-PBE0": 0.54, "r²SCAN": 0.55, "PBEsol": 0.47, "PBEsol on the mesh": 0.43}}, {"nucleus": "¹⁴N", "count": 1, "place_Å": "0.00 0.00 -3.09", "from_the_nearest_atom_with_the_most_spin_Å": 3.09, "neighbours": "4 Al at 1.89 to 1.90 Å", "spin_on_each_atom": {"HSE06": 0.009, "DD-PBE0": 0.009, "r²SCAN": 0.01, "PBEsol": 0.013, "PBEsol on the mesh": 0.013}, "spin_in_its_sphere_in_HSE06": {"s": 0.001, "p": 0.005}, "isotropic_a_MHz": {"HSE06": 0.65, "DD-PBE0": 0.66, "r²SCAN": 0.89, "PBEsol": 0.96, "PBEsol on the mesh": 0.94}, "core's_part_of_a_in_HSE06_MHz": -0.13, "axial_b_MHz": {"HSE06": 0.3, "DD-PBE0": 0.3, "r²SCAN": 0.32, "PBEsol": 0.32, "PBEsol on the mesh": 0.32}, "principal_values_in_HSE06_MHz": [1.25, 0.35, 0.35], "axis_of_b_in_HSE06": "0.00 0.00 1.00", "quadrupole_coupling_eQVzz/h_MHz": {"HSE06": -0.02, "DD-PBE0": -0.02, "r²SCAN": -0.02, "PBEsol": -0.03, "PBEsol on the mesh": -0.05}}], "agreement_between_methods": {"about": "Each is against HSE06. The overlap is 1 − Σ|s − s′|/Σ(|s| + |s′|) over all atoms, and is 1 where their spins are the same. The counts and the mean are over the shells above that have a principal value of 5 MHz or more in HSE06, and the mean is of the changes' sizes, in the principal value whose axis lies nearest to that of HSE06's largest. DD-PBE0 has nearly HSE06's share of exact exchange in this host, so their agreement is little test.", "DD-PBE0": {"overlap_of_the_atoms'_spins": 1.0, "shells_with_the_same_sign_of_a": "2 of 2", "same_strongest_shell": true, "mean_change_in_the_largest_principal_value_percent": 1}, "r²SCAN": {"overlap_of_the_atoms'_spins": 0.96, "shells_with_the_same_sign_of_a": "2 of 2", "same_strongest_shell": true, "mean_change_in_the_largest_principal_value_percent": 22}, "PBEsol": {"overlap_of_the_atoms'_spins": 0.91, "shells_with_the_same_sign_of_a": "2 of 2", "same_strongest_shell": true, "mean_change_in_the_largest_principal_value_percent": 16}}, "host_crystal": {"space_group": "P6_3mc", "primitive_cell_Å": ["3.1071 0.0000 0.0000", "-1.5536 2.6908 0.0000", "0.0000 0.0000 4.9789"], "supercell_matrix": [[-4, 0, 0], [1, -2, 2], [2, 5, 0]], "nearest_image_Å": 12.4}, "run_times": ["a rough start in PBEsol or PBEsol+U, an HSE06 relaxation, and the couplings in HSE06 and then in the three other methods, and in PBEsol on a mesh, in VASP (160 atoms): 2,820 s on 16 vCPUs (Intel Xeon)."]}